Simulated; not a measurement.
{"formula": "TiAuGaAl", "space_group": "Pmmm", "property": "electric field gradients and quadrupole couplings", "method": {"name": "r²SCAN", "program": "dft", "known_error": "These runs use's own PAW data, which differ from the ground state's."}, "notes": ["The gradients are for atoms at rest. Vzz is the tensor's principal value of largest size. A coupling is the size of eQVzz/h, for the isotope's tabulated quadrupole moment Q (Stone, IAEA, INDC(NDS)-0833, 2021).", "Spin–orbit coupling is left out, which can move the gradients at and beside Au. In our tests it moved some heavy elements' by next to nothing, and Bi's in Bi₂Se₃ by over half."], "caution": "Some of these results are doubtful; see the notes after them.", "values": {"sites": {"Ti": {"Vzz_1e21_V_per_m2": 0.27, "asymmetry": 0.83, "isotope": "49Ti", "quadrupole_coupling_size_MHz": 1.63, "highest_NQR_line_MHz": 0.323}, "Au": {"Vzz_1e21_V_per_m2": 19.9, "asymmetry": 0.42, "Vzz_axis": "along a", "isotope": "197Au", "quadrupole_coupling_size_MHz": 263, "highest_NQR_line_MHz": 136}, "Ga": {"Vzz_1e21_V_per_m2": 7.89, "asymmetry": 0.3, "isotope": "69Ga", "quadrupole_coupling_size_MHz": 32.6, "highest_NQR_line_MHz": 16.6}, "Al": {"Vzz_1e21_V_per_m2": 2.24, "asymmetry": 0.34, "isotope": "27Al", "quadrupole_coupling_size_MHz": 7.95, "highest_NQR_line_MHz": 2.33}}}, "structure": {"cell": {"a": 3.851, "b": 3.96, "c": 4.135}, "sites": [["Ti", "1a", 0, 0, 0], ["Au", "1g", 0, 0.5, 0.5], ["Ga", "1f", 0.5, 0.5, 0], ["Al", "1d", 0.5, 0, 0.5]], "relaxed_in": "r²SCAN", "starting_structure": "a calculated one from the Alexandria database"}, "ground_state": {"method": "r²SCAN", "program": "dft", "energy_above_hull_meV_per_atom": 19, "magnetic_order": "none"}, "notes_on_the_results": {"notes": ["By Löwdin's projections in the DFT code, Au's d orbitals hold 9.53 electrons, and dxy + dx²−y² − (dxz + dyz)/2 − dz² is −0.03, with z along the axis of Vzz. These counts move charge from anions to cations, so they compare only between sites with like neighbours, and to about 0.03 electron. A positive imbalance makes Vzz more positive, but uneven p orbitals, which aren't counted, often outweigh it.", "The gradient at Au is less sure than the known error says. Those of linear gold(I) were 11 to 38% too small, and those of square-planar gold(III) up to 1.9 mm/s off, most of all where the measured one is near zero.", "At Ti, Ga and Al, a coarser mesh of k-points may change the gradient by up to a quarter, or by 0.04 × 10²¹ V/m² where it is small.", "Where the asymmetry is near 1, Vzz's sign and axis say little."]}, "run_times": {"this_property": ["r²SCAN single point with electric field gradients (4 atoms, 15,200 k-points): 2.5 min on 4 vCPUs (Intel Xeon).", "r²SCAN single point with electric field gradients on a coarser k-mesh as a check (4 atoms, 5,880 k-points): 30 s on 4 vCPUs (Intel Xeon).", "r²SCAN single point (4 atoms, 3,168 k-points): 27 s on 4 vCPUs (AMD EPYC).", "Together these used 14 vCPU-minutes."]}}